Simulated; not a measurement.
{"property": "core-level binding energies and their shifts (XPS)", "surface": "Si(100)-(2×1), with one H on each dimer atom", "species": "Htfac (trifluoroacetylacetone (enol)), after a reaction on the surface. It has become C5H6F3O2 (with H from the slab, bonded to the surface's Si). Within the adsorbate 1 O–H bond opened and 1 O–H bond formed. Within the slab 1 Si–H bond opened.", "structure_from": "r²SCAN+rVV10 in our DFT code relaxed it, after a search with a learned potential. That search was for the whole adsorbate and met this product on the way, so other products may lie lower, and the barrier to it wasn't calculated. In that functional it lies at -1.40 eV from the clean slab and the free adsorbate.", "series": ["Core levels of the products of the adsorption of the β-diketones on Si(100)-(2×1), with one H on each dimer atom, changing the end groups", "Core levels of the products of the adsorption of Htfac on the metals, nitrides and oxides that meet in selective deposition, changing the surface", "Core levels of the products of the adsorption of Htfac on Si(100), changing how the surface is ended"], "slab": "The slab was cut from the bulk crystal, with 7 atomic layers and an H-capped back. The lowest 2 layers and their H are held. This is the flat monohydride, whereas a wafer that was last cleaned in HF is rougher and richer in H.", "definition": "A binding energy is the energy that takes one electron out of that atom's core shell, with the other electrons relaxed and the nuclei held, as in the main line of an X-ray photoelectron spectrum (XPS). It counts from the clean face's vacuum level, with the substrate's own lines held where they are on the clean face, as spectra are aligned in practice. A measured spectrum counts from the sample's Fermi level, and so lies several eV lower, so it's the distances between the lines here, the substrate's included, that compare with one. A shift is this line less the other, so that a positive one is a higher binding energy. Its initial-state part is the change in the depth of the shell's Kohn–Sham level without a hole, and its final-state part is the rest, which is negative where the hole is better screened. Satellites, multiplets and vibrations are left out.", "method": "Plane-wave PAW DFT in VASP 6.6.1, in r²SCAN, HSE06 and PBEsol, all on that one structure, with a cutoff of 450 eV, real-space projectors, Gaussian smearing of 0.05 eV, a shifted 2×2 mesh, and the Coulomb kernel cut off across the vacuum. The PAW files are Si_GW, H, C, O and F. Each energy is the difference of two self-consistent total energies, with and without the hole (ΔSCF). The hole is spherical and has no spin, and the rest of the core is frozen. The runs have no spin. The electron leaves the slab. Our own classical correction turns the thin slab, with a hole in every cell, into a thick solid with one hole. It treats the hole as a charge in a layered dielectric (after Komsa and Pasquarello, Phys. Rev. Lett. 110, 095505, 2013), whose permittivity is the slab's own answer to a field in r²SCAN. With a hole the bands' fillings are held, with few or no empty bands, so VASP's warnings of too few bands and of their order are expected. The energy is minimised until a step gains under 3 meV, or for at most 16 steps (twice, if those still gain over 30), in PBEsol from the ground state's orbitals, and then in each other functional from the last one's. That aims at the state which grows out of the ground state, though where the hole pulls an empty level down, electrons can drift into it. HSE06 took one point of that mesh, plus r²SCAN's change from there to the whole mesh. Charges are Bader's, from critic2, and count the hole's own. They're only a rough guide to a shift, since a hole makes its atom's basin swell, and the border between two atoms of one element moves easily. So a species' gain of Bader electrons overstates what the hole draws from the slab, most of all where its atom is bonded to the surface. A bond here is a distance within about 0.4 Å of the sum of two covalent radii.", "scale": "The calculation gives only differences, so each functional is made to match one measured line of each element, which no shift depends on: O 1s at 539.9 eV in H2O gas (as given by Ozaki et al., 2016); F 1s at 694.31 eV in HF gas (as given by Beach, 1985); C 1s at 290.84 eV in CH4 gas (as given by Wang and Chong, 2025); Si 2p3/2 at 107.1 eV in SiH4 gas (our estimate from the 107.3 eV that Ozaki et al., 2016 give for Si 2p, which we take for the doublet's centre).", "known_errors": "Our lab check was on bare and ended faces of Si, Ge, diamond and SiC, small organic molecules on Si and Ge, and bare III–V faces. r²SCAN missed 31 measured shifts between two lines of one element in one sample by 0.12 eV on average, or 25% of their mean size (HSE06 by 0.12 eV and PBEsol by 0.14 eV), and by 0.6 at most, and had the right sign in 24 of the 25 of 0.2 eV or more. It missed 6 distances between lines of unlike elements by 0.17 eV on average, or 0.06% (HSE06 by 0.16 eV and PBEsol by 0.24 eV), and by 0.3 at most. In a change of those from one species or surface to another it missed by 0.23 eV, or 25% of the changes' mean size. That met our own marks. It had no case like this one, with such a species on this sort of substrate, so these values' errors may be larger. On the molecules by which we chose the PAW files, r²SCAN's shifts differed on average from those of all-electron PySCF, whose whole core relaxes, by 0.03 eV for O (2%; 8 molecules; 0.05 eV in the final-state part alone), 0.03 eV for F (3%; 8 molecules; 0.01 eV in the final-state part alone), 0.05 eV for C (1%; 10 molecules; 0.03 eV in the final-state part alone) and 0.18 eV for Si (7%; 6 molecules; 0.11 eV in the final-state part alone). In tests on a few insulators and semiconductors, a line moved by 0.03 eV on average and 0.16 at most with the holes twice as far apart, at the same coverage (21 holes, in PBEsol); by 0.03 eV on average and 0.10 at most with a thicker slab (9 holes, in PBEsol); by 0.01 eV on average and 0.08 at most with a finer k-mesh (15 holes, in PBEsol); by 0.03 eV on average and 0.13 at most with a cutoff of 600 eV and exact projectors (9 holes, in r²SCAN). No shift of a surface species from a free molecule was checked against measurements, and such a one also has the error of the face's vacuum level. The lines are for this coverage, and include the field of the species in the other cells. In three PBEsol tests outside metals, a quarter of the coverage moved a line by 0.14 to 0.37 eV, or 14 to 27% of the species' change to the vacuum level. A line also depends on its structure: bonds 0.02 Å shorter moved one molecule's Hf 4f by 0.22 eV.", "substrate": {"about": "Its own lines are of a hole on one atom near the clean slab's middle, which is only 4 Å under its outermost atoms, moved by their initial-state shifts to the mean of that element's atoms there.", "binding_energy_eV": {"Si 2p3/2": {"r²SCAN": 103.85, "HSE06": 103.91, "PBEsol": 103.99}}, "standard_deviation_of_those_atoms'_levels_in_r²SCAN_eV": {"Si": 0.17}, "electronic_permittivity_in_the_slab's_middle_in_r²SCAN": 11.4, "change_of_the_vacuum_level_from_the_clean_face's_in_r²SCAN_eV": 0.07}, "lines": [{"line": "O 1s", "atom": "O1", "which_is": "O in C5H6F3O2, bonded to C, and to Si of the surface", "atoms_like_it_with_itself": 1, "bond_lengths_ang": {"C": [1.43], "surface Si": [1.68]}, "hydrogen_bonds": ["accepted from O, 1.84 Å from the H"], "height_over_the_clean_face's_outermost_heavy_atom_ang": 1.5, "binding_energy_eV": {"r²SCAN": 536.85, "HSE06": 536.82, "PBEsol": 536.89}, "shifts": [{"from": "free Htfac's O bonded to C", "eV": {"PBEsol": -1.22}, "initial-state_part_in_r²SCAN_eV": 0.42, "final-state_part_in_r²SCAN_eV": -1.6}], "in_r²SCAN": {"bader_charge_without_and_with_the_hole_e": [-1.39, -0.82], "species'_gain_of_bader_electrons_with_the_hole": 0.19, "correction_for_the_hole's_images_already_included_eV": 2.82}}, {"line": "F 1s", "atom": "F2", "which_is": "F in C5H6F3O2, bonded to C", "atoms_like_it_with_itself": 3, "bond_lengths_ang": {"C": [1.35]}, "height_over_the_clean_face's_outermost_heavy_atom_ang": 1.9, "binding_energy_eV": {"r²SCAN": 692.27, "HSE06": 692.27, "PBEsol": 692.18}, "shifts": [{"from": "free Htfac's F bonded to C", "eV": {"r²SCAN": -1.7, "HSE06": -1.75, "PBEsol": -1.76}, "initial-state_part_in_r²SCAN_eV": -0.14, "final-state_part_in_r²SCAN_eV": -1.56}], "in_r²SCAN": {"bader_charge_without_and_with_the_hole_e": [-0.68, 0.05], "species'_gain_of_bader_electrons_with_the_hole": 0.07, "correction_for_the_hole's_images_already_included_eV": 2.99}}, {"line": "C 1s", "atom": "C3", "which_is": "C in C5H6F3O2, bonded to H, O and 2 C", "atoms_like_it_with_itself": 1, "bond_lengths_ang": {"H": [1.1], "O": [1.43], "C": [1.49, 1.53]}, "height_over_the_clean_face's_outermost_heavy_atom_ang": 2.5, "binding_energy_eV": {"r²SCAN": 291.73, "HSE06": 291.84, "PBEsol": 291.65}, "shifts": [{"from": "free Htfac's C bonded to O and 2 C (the one at 293.65 eV in r²SCAN, 1.24, 1.41 and 1.54 Å from its heavy neighbours)", "eV": {"r²SCAN": -1.92, "HSE06": -2.05, "PBEsol": -1.93}, "initial-state_part_in_r²SCAN_eV": -0.49, "final-state_part_in_r²SCAN_eV": -1.43}], "in_r²SCAN": {"bader_charge_without_and_with_the_hole_e": [0.56, -0.55], "species'_gain_of_bader_electrons_with_the_hole": 0.16, "correction_for_the_hole's_images_already_included_eV": 3.02}}, {"line": "O 1s", "atom": "O4", "which_is": "O in C5H6F3O2, bonded to H and C", "atoms_like_it_with_itself": 1, "bond_lengths_ang": {"H": [0.97], "C": [1.35]}, "hydrogen_bonds": ["donated to O, 1.84 Å from the H"], "height_over_the_clean_face's_outermost_heavy_atom_ang": 3.3, "binding_energy_eV": {"r²SCAN": 537.64, "HSE06": 537.61, "PBEsol": 537.6}, "shifts": [{"from": "free Htfac's O bonded to H and C", "eV": {"r²SCAN": -1.95, "HSE06": -1.97, "PBEsol": -2.0}, "initial-state_part_in_r²SCAN_eV": -0.89, "final-state_part_in_r²SCAN_eV": -1.06}], "in_r²SCAN": {"bader_charge_without_and_with_the_hole_e": [-1.22, -0.73], "species'_gain_of_bader_electrons_with_the_hole": 0.1, "correction_for_the_hole's_images_already_included_eV": 3.19}}, {"line": "C 1s", "atom": "C5", "which_is": "C in C5H6F3O2, bonded to 3 F and C", "atoms_like_it_with_itself": 1, "bond_lengths_ang": {"F": [1.34, 1.34, 1.35], "C": [1.53]}, "height_over_the_clean_face's_outermost_heavy_atom_ang": 2.9, "binding_energy_eV": {"r²SCAN": 296.65, "HSE06": 296.89, "PBEsol": 296.44}, "shifts": [{"from": "free Htfac's C bonded to 3 F and C", "eV": {"r²SCAN": -1.57, "HSE06": -1.61, "PBEsol": -1.6}, "initial-state_part_in_r²SCAN_eV": -0.2, "final-state_part_in_r²SCAN_eV": -1.37}], "in_r²SCAN": {"bader_charge_without_and_with_the_hole_e": [1.82, 0.89], "species'_gain_of_bader_electrons_with_the_hole": 0.11, "correction_for_the_hole's_images_already_included_eV": 3.13}}, {"line": "C 1s", "atom": "C6", "which_is": "C in C5H6F3O2, bonded to 2 C and O", "atoms_like_it_with_itself": 1, "bond_lengths_ang": {"C": [1.34, 1.49], "O": [1.35]}, "height_over_the_clean_face's_outermost_heavy_atom_ang": 4.0, "binding_energy_eV": {"r²SCAN": 291.15, "HSE06": 291.24, "PBEsol": 291.12}, "shifts": [{"from": "free Htfac's C bonded to O and 2 C (the one at 293.65 eV in r²SCAN, 1.31, 1.38 and 1.48 Å from its heavy neighbours)", "eV": {"r²SCAN": -2.5, "HSE06": -2.56, "PBEsol": -2.5}, "initial-state_part_in_r²SCAN_eV": -1.33, "final-state_part_in_r²SCAN_eV": -1.17}], "in_r²SCAN": {"bader_charge_without_and_with_the_hole_e": [0.64, -0.59], "species'_gain_of_bader_electrons_with_the_hole": 0.11, "correction_for_the_hole's_images_already_included_eV": 3.27}}, {"line": "C 1s", "atom": "C7", "which_is": "C in C5H6F3O2, bonded to H and 2 C", "atoms_like_it_with_itself": 1, "bond_lengths_ang": {"H": [1.08], "C": [1.34, 1.49]}, "height_over_the_clean_face's_outermost_heavy_atom_ang": 3.6, "binding_energy_eV": {"r²SCAN": 288.89, "HSE06": 288.93, "PBEsol": 288.93}, "shifts": [{"from": "free Htfac's C bonded to H and 2 C", "eV": {"r²SCAN": -2.04, "HSE06": -2.02, "PBEsol": -2.05}, "initial-state_part_in_r²SCAN_eV": -0.74, "final-state_part_in_r²SCAN_eV": -1.3}], "in_r²SCAN": {"bader_charge_without_and_with_the_hole_e": [-0.08, -1.23], "species'_gain_of_bader_electrons_with_the_hole": 0.1, "correction_for_the_hole's_images_already_included_eV": 3.27}}, {"line": "C 1s", "atom": "C8", "which_is": "C in C5H6F3O2, bonded to 3 H and C", "atoms_like_it_with_itself": 1, "bond_lengths_ang": {"H": [1.09, 1.09, 1.09], "C": [1.49]}, "height_over_the_clean_face's_outermost_heavy_atom_ang": 5.1, "binding_energy_eV": {"r²SCAN": 289.97, "HSE06": 289.98, "PBEsol": 289.92}, "shifts": [{"from": "free Htfac's C bonded to 3 H and C", "eV": {"r²SCAN": -1.75, "HSE06": -1.77, "PBEsol": -1.77}, "initial-state_part_in_r²SCAN_eV": -0.82, "final-state_part_in_r²SCAN_eV": -0.93}], "in_r²SCAN": {"bader_charge_without_and_with_the_hole_e": [0.02, -1.12], "species'_gain_of_bader_electrons_with_the_hole": 0.08, "correction_for_the_hole's_images_already_included_eV": 3.52}}, {"line": "Si 2p3/2", "atom": "Si9", "which_is": "surface Si bonded to 3 Si, and to O of the species", "atoms_like_it_with_itself": 1, "bond_lengths_ang": {"Si": [2.34, 2.36, 2.42], "species O": [1.68]}, "height_over_the_clean_face's_outermost_heavy_atom_ang": 0.0, "binding_energy_eV": {"r²SCAN": 104.83, "HSE06": 104.91, "PBEsol": 104.87}, "shifts": [{"from": "the substrate's own line", "eV": {"r²SCAN": 0.98, "HSE06": 1.0, "PBEsol": 0.88}, "initial-state_part_in_r²SCAN_eV": 0.66, "final-state_part_in_r²SCAN_eV": 0.32}], "in_r²SCAN": {"bader_charge_without_and_with_the_hole_e": [0.73, -0.28], "correction_for_the_hole's_images_already_included_eV": 2.49}}], "agreement_of_the_functionals": {"shifts_whose_sign_they_agree_on": 9, "shifts_whose_sign_they_disagree_on": 0, "their_mean_span": "0.06 eV, or 4% of the shifts' mean size"}, "clean_face's_top_atoms'_binding_energies_in_r²SCAN_eV": ["Si bonded to H and 3 Si, 0.0 Å deep: 104.12", "Si bonded to 4 Si, 1.2 Å deep: 103.87"], "structure": {"about": "In Å, with z along the outward normal. The atoms with lines are numbered, and the rest of the species and the slab's nearest atoms follow.", "cell_ang": [[10.872, 0.0, 0.0], [0.0, 10.872, 0.0], [0.0, 0.0, 25.0]], "atoms": ["O1 0.00 0.00 0.00", "F2 -2.70 -0.06 0.37", "C3 -0.55 -0.87 0.99", "O4 1.82 0.77 1.81", "C5 -1.86 -0.21 1.42", "C6 1.44 -0.36 2.46", "C7 0.38 -1.11 2.13", "C8 2.35 -0.67 3.59", "Si9 0.35 -0.55 -1.55", "H -0.85 -1.82 0.54", "F -2.50 -0.97 2.33", "F -1.67 1.00 1.96", "H 3.37 -0.80 3.22", "H 2.38 0.17 4.29", "H 2.04 -1.56 4.12", "H 0.18 -2.00 2.73", "H 1.22 0.88 1.05", "Si 1.27 1.25 -2.75", "H -2.80 -2.95 -0.12", "Si -1.47 -1.49 -2.71", "Si 2.05 -2.28 -1.51", "H 2.66 2.56 -0.12", "H -3.02 2.81 -0.10", "Si -2.40 -3.30 -1.52", "H 5.12 0.07 -0.09", "H 2.40 -2.63 -0.10", "Si 3.05 2.16 -1.50", "Si 2.55 -0.06 -4.22", "Si -0.17 -2.77 -4.20"]}, "run_times": ["the ground state of a slab in VASP, in PBEsol and then r²SCAN, with its answer to a field (95 atoms): 845 s on 16 vCPUs (AMD EPYC).", "the ground state of a slab in VASP, in PBEsol and then r²SCAN and then HSE06 (95 atoms): 851 s on 16 vCPUs (AMD EPYC).", "a core hole of a slab in VASP, in PBEsol and then r²SCAN, 9 runs (95 atoms): 263 to 414 s each on 16 vCPUs (AMD EPYC, Intel Xeon).", "a core hole of a slab in VASP, in PBEsol and then r²SCAN and then HSE06, 9 runs (95 atoms): 338 to 661 s each on 16 vCPUs (AMD EPYC, Intel Xeon)."]}